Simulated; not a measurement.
{"formula": "SrSbO2F", "space_group": "P2_1/m", "property": "spin–orbit splittings at the band edges", "method": {"name": "r²SCAN with spin–orbit coupling", "program": "dft", "known_error": "In our tests on 11 semiconductors with no atom heavier than tellurium, r²SCAN's split-off energies were typically 5% under the measured ones (in Carrier and Wei, arXiv:cond-mat/0403409), while its gaps are usually too narrow, and its spin splittings have had only one test against measurement (Sakano et al., arXiv:1205.3005)."}, "notes": ["The bands, and so the gap, were made self-consistent with spin–orbit coupling, with no atom moved.", "The crystal has an inversion, which with time reversal keeps every level twofold, so no band's spins are split.", "Coordinates of k are in the reciprocal axes of the conventional cell.", "The remaining notes are on the crystal's structure and ground state.", "The gap in r²SCAN is typically 20 to 30% too narrow, by our tests."], "values": {"r²SCAN_gap_without_the_coupling_eV": 3.33, "r²SCAN_gap_with_the_coupling_eV": 3.31, "valence_top_at": "zone-boundary point k = (0, 0, 0.5)", "conduction_bottom_at": "near k = (0.5, 0.39, −0.48)", "valence_spin_splitting_meV": 0, "valence_spin_splitting_coefficient_α_eV_Å": 0, "conduction_spin_splitting_meV": 0, "conduction_spin_splitting_coefficient_α_eV_Å": 0}, "structure": {"cell": {"a": 6.42, "b": 4.056, "c": 7.772, "beta": 111.01}, "sites": [["Sr", "2e", 0.225, 0.25, 0.4557], ["Sb", "2e", 0.1766, 0.25, 0.9367], ["O", "2e", 0.0152, 0.25, 0.6752], ["O", "2e", 0.9462, 0.25, 0.0657], ["F", "2e", 0.5643, 0.25, 0.3882]], "relaxed_in": "r²SCAN", "starting_structure": "a calculated one from the Alexandria database"}, "ground_state": {"method": "r²SCAN", "program": "dft", "energy_above_hull_meV_per_atom": 59, "magnetic_order": "none"}, "notes_on_the_results": {"notes": ["Without the coupling, neither edge is a threefold level that lies clear of the other bands, so no split-off energy is given."]}, "run_times": {"this_property": ["r²SCAN+SOC single point with band energies (10 atoms, 50 k-points, with a search for the band edges over many further k-points): 18 s on 16 vCPUs (AMD EPYC)."]}}